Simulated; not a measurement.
{"defect": "interstitial O", "place": "1.1 Å into the Ge from interface 2, Ge(001) under GeO₂", "stack": "GeO₂ on Ge(001)", "series": ["interstitial O in a stack of GeO₂ on Ge(001), by its depth at interface 2, Ge(001) under GeO₂"], "model": "The clean cell has 193 atoms and is 11.4 × 11.4 Å in the plane. It repeats 18 Å of Ge and 11 Å of amorphous GeO₂, with no vacuum. In the plane the Ge has r²SCAN's lattice constant (a = 5.677 Å). The film is one small, fully bonded network of about 3.6 g/cm³, which stands in for the glass. The channel's atoms with one, two and three bonds to O number 4, 4 and 0 at interface 1, and 1, 4 and 3 at interface 2. The cell is one of 48 networks that were annealed by switching bonds under a model of springs, with six H atoms on chosen sorts of site. The learned potential PET-MAD relaxed the lowest, and r²SCAN chose among eight for a low energy, a clean gap, a small field in the channel and a usual density. The cell was aged until 47 anneals and pushes with PET-MAD proposed nothing that r²SCAN put 0.01 eV lower. r²SCAN then relaxed its atoms and its period. A real interface has many local structures, and this is only one.", "method": "Plane-wave PAW DFT in our DFT code, with waves that fade out about a cutoff of 510 eV and end at 561, the one k-point (¼, ¼, ¼) and 0.01 eV of Gaussian smearing. The meta-GGA r²SCAN and the screened hybrid HSE06 each relaxed all the atoms, at a fixed lattice. The learned potential PET-MAD, which knows no charge, relaxed 76 starts near this site and proposed 30 forms. Rough neutral single points, and then the relaxed states' orbitals, suggested which charges could be stable with the Fermi level between about -1.6 and 2.0 eV on HSE06's scale below. No charge past ±4 was tried, nor past ±2 in a cell that differs from the clean one only by an O atom or an added H. r²SCAN relaxed the likeliest forms, and some that were built by rule, with the charge +1, 0, −1 or −2. In each charge that it held, it also relaxed any new form among the lowest two that another learned potential found from those forms and 32 or more distortions. That search had two rounds, whose starts and forms are counted together, repeats included. The second had more and other distortions, and handed up to twice as many forms to r²SCAN. HSE06 relaxed the lowest of them and further starts, with the charge +1, 0, −1 or −2. Each charge's lowest state was then solved again, in every functional, with a free spin and a search for lower electronic states. A charge counts only if it stays at the defect. Its periodic images are removed by this study's own solution of Komsa and Pasquarello's model, with a Gaussian charge and a fitted dipole between layers of calculated permittivity, lined up at the far atoms. As a check, HSE06 relaxed each state again in a cell of twice the area, without that search. A layer's band edges are calculated apart, in the same functional on a k-mesh, and lined up by the potential at its inner atoms. They are the bulk material's, and lack a thin layer's confinement, though a monolayer's are those of the lone sheet. A crystal's have r²SCAN's shift from spin–orbit coupling, which nothing else has, and a glass's lie in the tails of its bands. No energy has vibrations or temperature.", "known_errors": "Against 10 measured levels of dangling bonds at Si and SiC under SiO₂, HSE06 was 0.58 eV off on average (28% of the gap). That failed our check, as it did no better between like cases than predicting no change. On Si its +1/0 levels were on average 0.31 eV too low (28%), and its 0/−1 levels 0.13 eV too high (12%). On SiC those of a C adatom over a second-layer C, which may not be the measured centre, were 2.01 eV too high (62%). Against 46 measured levels of main-group defects in bulk crystals, placed in the middle of such stacks' channels, HSE06 gave a value for 43, and was 0.13 eV off on average (7% of the gap). That missed our marks, but beat predicting no change between like cases. Against 24 measured levels of transition metals placed likewise, HSE06 was 0.18 eV off on average (13% of the gap). That passed our check. Against 9 measured levels in insulators, which are less surely assigned, HSE06 gave a value for 7, and was 0.54 eV off on average (8% of the insulator's calculated gap), mostly too low. That missed our marks, but beat predicting no change between like cases. Against 36 measured valence offsets at insulators, HSE06 was 0.73 eV off on average (36% of their size), mostly too low. That missed our marks, but beat predicting no change between like cases. HSE06's isotropic hyperfine couplings were a median of 22% from 9 measured ones. That missed our marks, but beat predicting no change between like cases. This stack's HSE06 barrier for holes from Ge into amorphous GeO₂, as a mean over its interfaces, is 0.64 eV (16%) under the median of 3 laboratories' measurements, which span 0.9 eV. A 4×4 k-mesh moved r²SCAN's formation energies of seven defects by up to 0.03 eV (about 1%) in a stack on Si that is 12 Å wide, and a Si vacancy's by 0.18 eV (about 5%) in one of 11 Å. The search for forms had one round unless the method says two, and it can miss a lower one, above all in a glass. After one round, a harder search put some charge over 0.1 eV lower in r²SCAN in 18 of 70 random defects, by 0.55 eV on average (19% of those formation energies) and up to 1.3. After two, a third round did so in 8 of 50 others, by 0.47 eV on average (23% of those formation energies) and up to 1.0. A state with fewer than two unpaired electrons had our DFT code's light search for lower electronic states, and its standard one lowered none of 180 such states. In 139 defects, VASP's r²SCAN levels on the same structures differed by 0.02 eV on average (0.8% of the first layer's HSE06 gap).", "notes": ["In charge 0 the atoms ended in different forms in HSE06 and r²SCAN, so part of their difference is one of structure.", "In HSE06's charge −1 and −2 the defect's rebonding has left Ge10 short of a bond, about 5 Å away and 2.8 Å into the Ge from interface 2, Ge(001) under GeO₂. In charge −1 an unpaired electron is centred there. A carrier on such an atom counts as staying at the defect, but the place given and the model of the images don't follow it there. ", "At a level outside the gap of Ge, one of the two charges would in time give its carrier to those bands. It stays at the defect here, since this thin cell's gap is wider or its own atoms hold it."], "conventions": "Edges, levels and orbitals count from each functional's own valence edge of Ge, where that layer comes nearest to the defect. A formation energy has the Fermi level there, and exchanges atoms with O₂ molecules. Atoms keep their numbers in the clean stack. The near atoms' places count from the defect's centre, with z across the layers. Each is at its periodic image nearest that, so a bond may cross the cell's edge. An IAO charge is an atom's charge in our DFT code's intrinsic atomic orbitals. A distortion includes any shift of whole layers against each other, which so small a cell can exaggerate.", "band_edges_eV": {"HSE06": {"Ge": {"valence": 0.0, "conduction": 0.67}, "amorphous GeO₂": {"valence": -3.17, "conduction": 2.01}}, "HISS": {"Ge": {"valence": 0.0, "conduction": 0.93}, "amorphous GeO₂": {"valence": -3.66, "conduction": 2.62}}, "TASK": {"Ge": {"valence": 0.0, "conduction": 0.73}, "amorphous GeO₂": {"valence": -2.78, "conduction": 2.46}}, "r²SCAN": {"Ge": {"valence": 0.0, "conduction": 0.26}, "amorphous GeO₂": {"valence": -2.48, "conduction": 1.46}}, "G₀W₀ from HSE06, in the bulk crystal, on HSE06's scale, with no like correction to the defect's levels": {"known_error": "G₀W₀'s edges aren't shown to be better than the hybrids'.", "Ge": {"conduction": 0.27}}}, "lowest held charges as the Fermi level rises through the gap of Ge": {"HSE06": ["0"], "HISS": ["0"], "TASK": ["0"], "r²SCAN": ["0"]}, "charge_transition_levels": [{"charges": "0/−1", "eV": {"HSE06": 2.7, "HISS": 3.08, "TASK": 2.93, "r²SCAN": 2.26}, "against Ge": {"over the conduction edge": ["HSE06", "HISS", "TASK", "r²SCAN"]}, "in_HSE06": {"both_charges_can_be_the_lowest": false, "mass_weighted_distortion_angstrom_root_u": 16.3, "note": "The two charges differ in their bonds, so the distortion and any relaxation energy include that rebonding, which may have a barrier.", "from the edges of Ge, eV": {"over_valence": 2.7, "under_conduction": -2.04}, "from the edges of amorphous GeO₂, eV": {"over_valence": 5.88, "under_conduction": -0.69}, "eV in a cell of twice the area": 2.84}}, {"charges": "0/−2", "against Ge": {"over the conduction edge": ["HSE06", "HISS", "TASK", "r²SCAN"]}, "in_HSE06": {"both_charges_can_be_the_lowest": true, "mass_weighted_distortion_angstrom_root_u": 16.8, "note": "The two charges differ in their bonds, so the distortion and any relaxation energy include that rebonding, which may have a barrier.", "from the edges of Ge, eV": {"under_conduction": -0.88}, "from the edges of amorphous GeO₂, eV": {"over_valence": 4.72, "under_conduction": 0.47}}}, {"charges": "−1/−2", "against Ge": {"in the gap": ["HSE06", "HISS", "TASK", "r²SCAN"]}, "in_HSE06": {"both_charges_can_be_the_lowest": false, "mass_weighted_distortion_angstrom_root_u": 3.5, "from the edges of Ge, eV": {"under_conduction": 0.27}, "from the edges of amorphous GeO₂, eV": {"over_valence": 3.57}, "at the fixed atoms of charge −1": {"vertical_level_eV": 0.64, "relaxation_energy_eV": 0.24}, "eV in a cell of twice the area": 0.26}}], "charge_states": [{"charge": "0", "formation_energy_eV": {"HSE06": -2.19, "HISS": -2.33, "r²SCAN": -2.34}, "in_HSE06": {"net_spin_moment_mu_B": 0, "atoms": [{"atom": "O194", "bonds_angstrom": {"Ge111": 1.732, "Ge7": 1.785}, "bond_angles_degrees": [133.9], "iao_charge": -0.88}, {"atom": "Ge7", "bonds_angstrom": {"O194": 1.785, "O174": 1.798, "Ge16": 2.393, "Ge15": 2.411}, "bond_angles_degrees": [86.8, 105.7, 110.7, 113.5, 115.1, 122.1], "iao_charge": 0.88}, {"atom": "Ge111", "bonds_angstrom": {"O173": 1.728, "O194": 1.732, "O176": 1.737, "O184": 1.742}, "bond_angles_degrees": [103.7, 106.0, 106.5, 110.7, 113.5, 115.4], "iao_charge": 1.64, "iao_charge_in_the_clean_stack": 1.27}], "new_bonds_angstrom": {"Ge7–O194": 1.78, "Ge111–O194": 1.73}, "broken_bonds_angstrom": {"Ge7–Ge111": 3.24}, "largest_move_of_a_host_atom_angstrom": {"within 5 Å": 0.57, "beyond": 0.15}, "included_correction_for_periodic_images_eV": 0.0, "near_atoms_angstrom": {"O194": [0.0, 0.0, 0.0], "Ge111": [-0.52, -0.34], "Ge7": [0.76, 1.41, 0.78], "O184": [-1.98, -1.26, -1.39], "O176": [0.76, -1.25, -2.35], "O173": [-0.87, 1.18, -2.35], "Ge16": [2.07, -0.15, 2.04], "O174": [1.81, 2.41, -0.29], "Ge2": [-2.52, -1.81], "Ge15": [-1.05, 2.66, 1.78], "Ge100": [2.05, -2.18, -1.56], "Ge13": [-0.85, -2.96], "Ge21": [0.5, 3.16], "Ge6": [3.33, 0.36], "Ge113": [2.55, -3.16], "Ge20": [-2.35, 1.12, 3.12], "Ge12": [-3.76, -0.15, 1.54]}}, "change of HSE06's formation energy in a cell of twice the area, eV": 0.01, "higher_forms_without_the_electronic_search": {"HSE06": [{"eV_higher": 0.11, "net_spin_moment_mu_B": 0, "new_bonds_angstrom": {"Ge7–O173": 1.92, "Ge7–O176": 2.04, "Ge7–O194": 1.77, "Ge15–O194": 1.78}, "broken_bonds_angstrom": {"Ge7–Ge15": 3.3, "Ge7–Ge111": 3.14}}], "r²SCAN": [{"eV_higher": 0.41, "net_spin_moment_mu_B": 0, "new_bonds_angstrom": {"Ge4–O194": 1.77, "Ge15–O194": 1.78}, "broken_bonds_angstrom": {"Ge4–Ge15": 3.2}}, {"eV_higher": 0.47, "net_spin_moment_mu_B": 0, "new_bonds_angstrom": {"Ge15–O194": 1.77}, "broken_bonds_angstrom": {"Ge7–Ge15": 3.28}}, {"eV_higher": 2.28, "net_spin_moment_mu_B": 0, "new_bonds_angstrom": {"Ge4–O194": 1.77, "Ge111–O194": 1.94}, "broken_bonds_angstrom": {"Ge4–Ge10": 3.59}}]}}, {"charge": "−1", "formation_energy_eV": {"HISS": 0.75, "r²SCAN": -0.08}, "in_HSE06": {"net_spin_moment_mu_B": 1, "atoms": [{"atom": "O194", "bonds_angstrom": {"Ge4": 1.768, "Ge111": 1.926}, "bond_angles_degrees": [132.4], "iao_charge": -0.88}, {"atom": "Ge10", "bonds_angstrom": {"Ge18": 2.448, "Ge1": 2.468, "Ge19": 2.474}, "bond_angles_degrees": [98.5, 109.2, 110.8], "iao_charge": -0.08, "iao_charge_in_the_clean_stack": -0.05}, {"atom": "Ge4", "bonds_angstrom": {"H102": 1.512, "O194": 1.768, "Ge3": 2.454, "Ge15": 2.492}, "bond_angles_degrees": [85.4, 88.6, 111.6, 111.8, 122.7, 123.4], "iao_charge": 0.55, "iao_charge_in_the_clean_stack": 0.12}], "new_bonds_angstrom": {"Ge4–O194": 1.77, "Ge111–O194": 1.93}, "broken_bonds_angstrom": {"Ge4–Ge10": 3.56}, "largest_move_of_a_host_atom_angstrom": {"within 5 Å": 1.06, "beyond": 0.18}, "hirshfeld_spins": {"Ge1": 0.06}, "hyperfine_couplings_MHz": [{"atom": "Ge10", "isotope": "Ge-73", "isotropic": -128.0, "principal_values": [-168.9, -108.1, -107.0]}, {"atom": "Ge4", "isotope": "Ge-73", "isotropic": -32.7, "principal_values": [-35.0, -31.9, -31.3]}, {"atom": "Ge9", "isotope": "Ge-73", "isotropic": -10.6, "principal_values": [-17.6, -7.3, -6.9]}, {"atom": "Ge26", "isotope": "Ge-73", "isotropic": -11.0, "principal_values": [-16.1, -8.6, -8.4]}], "localised_orbitals": [{"eV": 0.71, "spin": "down", "filling": 0.0, "share_on_the_near_atoms": 0.56, "largest_shares": {"Ge1": 0.06, "Ge9": 0.05, "Ge19": 0.05}}], "included_correction_for_periodic_images_eV": 0.07, "near_atoms_angstrom": {"Ge111": [-0.53, 0.08, -1.22], "Ge7": [0.73, 1.34, 0.46], "O176": [0.99, -0.79, -1.88], "O184": [-1.39, -1.48, -1.06], "O194": [-2.12, 0.83, -0.44], "Ge16": [2.01, -0.18, 1.87], "O173": [-0.74, 1.06, -2.68], "Ge2": [-2.45, -1.84], "O174": [1.92, 2.46, -0.31], "Ge100": [-2.09, -1.46], "Ge15": [-0.96, 1.69], "Ge13": [-0.89, -3.0, 1.77], "Ge21": [0.53, -1.61, 3.17], "Ge4": [-2.64, 2.49, -0.15], "Ge6": [3.46, -1.46], "Ge20": [-2.34, 1.13, 3.05], "Ge12": [-3.79, -0.21, 1.51], "Ge113": [-0.1, 2.57, -3.22], "H102": [-2.55, 3.33, -1.4], "Ge3": [-4.88, 1.53, 0.13], "Ge18": [-2.27, -4.48, 3.15], "Ge1": [-4.73, -4.2, 0.37], "Ge10": [-3.55, 5.42, 1.67], "Ge19": [-5.14, 4.08, 3.01]}}, "change of HSE06's formation energy in a cell of twice the area, eV": 0.15}, {"charge": "−2", "in_HSE06": {"net_spin_moment_mu_B": 0, "atoms": [{"atom": "O194", "bonds_angstrom": {"Ge4": 1.776, "Ge111": 1.903}, "bond_angles_degrees": [132.5], "iao_charge": -0.88}, {"atom": "Ge4", "bonds_angstrom": {"H102": 1.515, "O194": 1.776, "Ge15": 2.454, "Ge3": 2.458}, "bond_angles_degrees": [84.8, 90.9, 110.2, 111.6, 123.1, 123.7], "iao_charge": 0.53, "iao_charge_in_the_clean_stack": 0.12}, {"atom": "Ge10", "bonds_angstrom": {"Ge1": 2.471, "Ge18": 2.475, "Ge19": 2.512}, "bond_angles_degrees": [91.7, 100.4, 102.1], "iao_charge": -0.2, "iao_charge_in_the_clean_stack": -0.05}], "new_bonds_angstrom": {"Ge4–O194": 1.78, "Ge111–O194": 1.9}, "broken_bonds_angstrom": {"Ge4–Ge10": 3.31}, "largest_move_of_a_host_atom_angstrom": {"within 5 Å": 1.06, "beyond": 0.35}, "included_correction_for_periodic_images_eV": 0.17, "near_atoms_angstrom": {"Ge111": [-0.53, 0.07, -1.22], "Ge7": [0.75, 1.29, 0.47], "O176": [0.99, -0.8, -1.88], "O184": [-1.38, -1.51, -1.05], "O194": [-2.13, 0.82], "Ge16": [-0.2, 1.87], "O173": [-0.7, 1.04, -2.7], "Ge2": [-2.45, 0.31], "O174": [1.91, 2.45], "Ge15": [-0.94, 2.56, 1.7], "Ge100": [2.04, -2.09, -1.44], "Ge21": [0.52, -1.61, 3.17], "Ge4": [-2.6, 2.49, -0.11], "Ge13": [-0.91, -3.02, 1.8], "Ge6": [3.48, -1.48, 0.42], "Ge20": [-2.36, 1.12, 3.07], "Ge12": [-3.79, -0.23, 1.53], "Ge113": [-0.09, 2.57, -3.2], "H102": [-2.55, 3.38, -1.33], "Ge3": [-4.85, 0.17], "Ge18": [-2.35, -4.51, 3.11], "Ge1": [-4.68, -4.26, 0.45], "Ge10": [-3.38, 5.27, 1.5], "Ge19": [-5.1, 4.18, 2.97]}}, "change of HSE06's formation energy in a cell of twice the area, eV": 0.02}], "to_add_to_HSE06's_formation_energies_eV": {"with O from amorphous GeO₂ that is in equilibrium with the element Ge": 2.42}, "charges_tried_and_not_held": {"HSE06": {"+1": "a hole lay in the stack's own filled states, wholly or in part"}, "r²SCAN": {"+1": "a hole lay in the stack's own filled states, wholly or in part"}}, "agreement_of_the_functionals": {"formation_energies_of_one_sign": "2 of 3"}, "run_times": ["r²SCAN relaxation in our DFT code (193 atoms): 119 s on 16 vCPUs (AMD EPYC).", "search of the defect's forms with the learned potential PET-MAD, 2 runs (194 atoms): 389 to 396 s each on 16 vCPUs (AMD EPYC).", "r²SCAN single point with a search for lower states in our DFT code (193 atoms): 159 s on 16 vCPUs (AMD EPYC).", "r²SCAN rough single points on the proposed forms in our DFT code, 5 runs (194 atoms): 132 to 244 s each on 16 vCPUs (AMD EPYC 9755, Intel Xeon 6975P-C).", "r²SCAN relaxation in our DFT code, 18 runs (193 to 194 atoms): 12 to 22 s each on one H100.", "relaxations with a learned potential, and not DFT, 4 runs (194 atoms): 8 to 11 s each on one shared H100.", "r²SCAN single point with a search for lower states in our DFT code, 3 runs (194 atoms): 13 to 15 s each on one H100.", "HSE06 relaxation in our DFT code (193 atoms): 317 s on 32 vCPUs (AMD EPYC).", "HSE06 single point with a search for lower states in our DFT code (193 atoms): 48 s on one H200.", "HSE06 relaxation in our DFT code, 8 runs (194 to 387 atoms): 18 to 95 s each on one H100.", "HSE06 single point with a search for lower states in our DFT code, 4 runs (194 atoms): 43 to 46 s each on one H100.", "HISS single point with a search for lower states in our DFT code, 3 runs (194 atoms): 57 to 59 s each on one H100.", "HISS single point with a search for lower states in our DFT code (193 atoms): 60 s on one H200.", "TASK single point with a search for lower states in our DFT code, 3 runs (194 atoms): 13 to 17 s each on one H100.", "TASK single point with a search for lower states in our DFT code (193 atoms): 150 s on 16 vCPUs (AMD EPYC).", "HSE06 relaxation in our DFT code (386 atoms): 55 s on one H200."]}